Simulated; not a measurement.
{"formula": "FeCu4Au5", "space_group": "P4/mmm", "property": "Bader charges", "method": {"name": "r²SCAN, with Bader's analysis of the density", "program": "our DFT code", "known_error": "In our tests on over 100 crystals, our DFT code's and VASP's mean charges of an element differed by 0.01 e in the median, and by about 0.3 e at most, in perchlorates, where our DFT code's match a calculation with all the electrons."}, "notes": ["Sites are numbered by element in the order of the structure's list, and are given only where an element's atoms differ by 0.05 e or more.", "A Bader charge is not an oxidation state: in a salt it's usually smaller, and in an alloy it also counts how the atoms share the space.", "Our own script averages the atoms' charges, and gives any maximum of the density on a bond between two like atoms of a non-metal or metalloid to those atoms.", "Electrons between the atoms, as in an electride, count as an atom's unless the density has a maximum there.", "The values leave out spin–orbit coupling.", "The remaining notes are on the crystal's structure and ground state.", "r²SCAN puts the magnetic metals Cr, Fe and Co too low in energy beside many of their compounds, so one that has been made can seem unstable, most of all where that element is among its competing phases.", "r²SCAN can give a metal moments that are too large, or that the real one lacks, and can choose the wrong order."], "structure": {"cell": {"a": 2.833, "c": 18.24}, "sites": [["Fe", "1a", 0, 0, 0], ["Cu", "2g", 0, 0, 0.203], ["Cu", "2g", 0, 0, 0.4009], ["Au", "1d", 0.5, 0.5, 0.5], ["Au", "2h", 0.5, 0.5, 0.103], ["Au", "2h", 0.5, 0.5, 0.3018]], "relaxed_in": "r²SCAN", "starting_structure": "a calculated one from the Alexandria database"}, "values": {"mean_charges_e": {"Fe": 0.72, "Cu": 0.35, "Au": -0.42}, "charges_of_unlike_sites_e": {"Au1": -0.35, "Au2": -0.52, "Au3": -0.35}, "mean_basin_volumes_Å3": {"Fe": 11.1, "Cu": 11.1, "Au": 18.2}}, "ground_state": {"method": "r²SCAN", "program": "our DFT code", "energy_above_hull_meV_per_atom": 28, "magnetic_order": "antiferromagnetic"}, "run_times": {"this_property": ["Our DFT code, r²SCAN single point with Bader charges (20 atoms, 288 k-points, spin-polarised): 65 s on 16 vCPUs (AMD EPYC)."]}}